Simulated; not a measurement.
{"formula": "Eu3Pd2", "space_group": "R-3", "property": "magnetic ground state among collinear orders", "method": {"name": "r²SCAN", "program": "dft", "known_error": "On compounds whose moments are Eu's in our tests, it told rightly whether a magnet has a net moment or is an antiferromagnet in 40 of 65, gave a net moment to 25 of the 51 antiferromagnets, and gave moments to all 6 that have no magnetic order. Its competing phases and elements may have used any of our builds. Put on one zero, their energies agreed within 0.13 meV per atom in nine of ten, but about one magnetic run in fifty ended in another state."}, "notes": ["The moments are spins alone, and a site's is that within a sphere whose radius is about 0.4 of its atom's shortest bond.", "A label such as Eu1 counts that element's sites, in the structure's order.", "The polarisation is averaged over about 0.1 eV.", "Eu's filled 4f levels lie too high, and can add states of one spin at the Fermi level, so the polarisation may be far too large.", "r²SCAN puts Eu's filled 4f levels too high, which narrows the gap of a compound of divalent Eu or closes it, and its volume can be 5% too small.", "r²SCAN can choose the wrong magnetic order in a metal."], "caution": "Some of these results are doubtful; see the notes after them.", "values": {"magnetic_order": "ferromagnetic", "kind_of_order_is_decided_in_this_method": true, "net_moment_μB_per_formula_unit": 21.66, "magnetisation_T": 1.83, "site_moments_μB": {"Eu1": 6.85, "Eu2": 6.81, "Eu3": 6.85, "Pd": -0.06}, "spin_polarisation_at_fermi_level_percent": 36, "list_of_orders": [{"order": "parallel spins", "energy_meV_per_magnetic_atom": 0}, {"order": "spins opposed in all of the Eu1–Eu2 pairs at 3.52 Å, all of the Eu1–Eu3 pairs at 3.63 Å and none of the Eu2–Eu3 pairs at 3.68 Å", "energy_meV_per_magnetic_atom": 8.5}, {"order": "spins opposed in all of the Eu1–Eu2 pairs at 3.52 Å, none of the Eu1–Eu3 pairs at 3.63 Å and none of the Eu2–Eu3 pairs at 3.68 Å", "energy_meV_per_magnetic_atom": 9.1}]}, "structure": {"cell": {"a": 9.116, "c": 17.274}, "sites": [["Eu", "3a", 0, 0, 0], ["Eu", "6c", 0, 0, 0.2037], ["Eu", "18f", 0.0126, 0.2573, 0.5937], ["Pd", "18f", 0.0227, 0.6082, 0.5657]], "relaxed_in": "r²SCAN", "starting_structure": "a measured one from the Crystallography Open Database"}, "ground_state": {"method": "r²SCAN", "program": "dft", "energy_above_hull_meV_per_atom": 0}, "notes_on_the_results": {"notes": ["By their coarse meshes of k-points, the list's energies can be several meV off.", "Learned potentials relaxed some other structures of this formula and put them higher, and DFT didn't calculate them, so one may still be lower.", "This is the lowest state found from 13 collinear starts. The list's distances and energies, per Eu, are from rougher runs with fewer k-points, on the structure relaxed from parallel spins. With the full k-points, and relaxed only where that promised a gain, the best other state lies 8.7 meV per Eu higher. The list leaves out further states, from +10.0 up."]}}